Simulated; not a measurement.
{"formula": "BaCa2Ga", "space_group": "Cmcm", "property": "orbital make-up of the electronic states", "method": {"name": "r²SCAN, with Löwdin's projections of the states", "program": "our DFT code", "known_error": "In our tests on 61 crystals, our DFT code and VASP agreed within 0.05 eV on a centre and 1 point on a share nine times in ten, but another choice of orbitals often changes a share by 10 to 60% of itself, and typically moves a centre by 0.1 eV, or by 0.3 for an early metal's d and 0.7 for a metal's p."}, "notes": ["Our DFT code projects the states on free atoms' orbitals, made orthogonal by Löwdin's method, and our own script averages over energy, so counts and shares are approximate.", "A shell's centre is the mean energy of the middle 80% of its filled states, over all its element's atoms, and its marks are the means around their 10% and 90% points. Its count includes its share of the bonds, so a formally empty shell has one too.", "Energies are from the Fermi level, and states are counted down to −17 eV. A shell may have gaps between its marks, so its centre is a mean and needn't be a level. Weight in a distant band can pull a mark far out, and the centre too.", "Densities of states are of both spins, and are converged to about 5%, except beside narrow peaks and in dips. Those at the Fermi level are averaged over about 0.1 eV, so beside a steep edge they take in its tail.", "The rest of the states lies in shells that aren't named, such as most elements' outer s, or in no orbital, as between the atoms. Most metals' empty p shells aren't projected on, so their neighbours' counts and shares take in part of that weight.", "The empty d shells of Ba and Ca are projected on for the shares, and not for the counts.", "The d shells of Ba and Ca are wide enough to take in part of the neighbours' states, so their weight at the Fermi level can be too high.", "These states are calculated without spin–orbit coupling, which would split Ba 5p."], "caution": "The crystal's structure or ground state is in some doubt; see the notes after the results.", "structure": {"cell": {"a": 5.309, "b": 13.284, "c": 8.57}, "sites": [["Ba", "4c", 0, 0.0543, 0.25], ["Ca", "8f", 0, 0.3353, 0.0475], ["Ga", "4c", 0, 0.7946, 0.25]], "relaxed_in": "r²SCAN", "starting_structure": "a calculated one from the Alexandria database"}, "values": {"filled_shells": {"Ba 5p": {"electrons_per_atom": 6.0, "centre_eV": -14.36, "lower_mark_eV": -14.5, "upper_mark_eV": -14.2}, "Ga 4s": {"electrons_per_atom": 1.7, "centre_eV": -5.56, "lower_mark_eV": -5.9, "upper_mark_eV": -3.8}, "Ga 4p": {"electrons_per_atom": 3.8, "centre_eV": -0.84, "lower_mark_eV": -2.0, "upper_mark_eV": -0.2}}, "mean_states_per_eV_per_atom_in_ranges_from_the_fermi_level": {"−1.5 to 0 eV": 0.83, "−0.3 to 0 eV": 0.89, "0 to 0.3 eV": 0.16, "0 to 1.5 eV": 0.87}, "shares_at_the_fermi_level_percent": {"Ca 3d": 33, "Ga 4p": 32, "Ba 5d": 24, "Ga 4s": 1, "the rest": 10}}, "ground_state": {"method": "r²SCAN", "program": "our DFT code", "energy_above_hull_meV_per_atom": 12, "magnetic_order": "ferromagnetic", "kind_of_order_is_decided_in_this_method": false}, "notes_on_the_results": {"notes": ["Within 1.5 eV of the Fermi level the density of states, per eV and atom and averaged over about 0.1 eV, is highest (1.54) at −0.40 eV. It stays above half of that from −0.72 to −0.12 eV. Within 1.5 eV of the Fermi level it is lowest (0.11) at +0.10 eV.", "The remaining notes are on the crystal's structure and ground state.", "The magnetic order is undecided, since a rougher run with opposed spins, which are slight within the atomic spheres, ended near or below parallel spins and wasn't followed up. DFT often gives a metal weak moments that the real one lacks, so this one's may not be real."]}, "run_times": {"this_property": ["Our DFT code, r²SCAN single point with density of states, 2 runs (8 atoms, 196 k-points, 1,352-point k-mesh for the density of states, spin-polarised): 60 to 71 s each on 16 vCPUs (AMD EPYC).", "Of these, the runs added for the analysis of the shells (methods run: r²SCAN) used 16 vCPU-minutes.", "Of these, the runs added for the analysis of the Fermi level (methods run: r²SCAN) used 19 vCPU-minutes.", "A calculation may also rest on runs that weren't added for it."]}}